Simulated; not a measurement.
{"formula": "Ti8C3N3S2", "space_group": "P-3m1", "property": "Bader charges", "method": {"name": "r²SCAN, with Bader's analysis of the density", "program": "our DFT code", "known_error": "In our tests on over 100 crystals, our DFT code's and VASP's mean charges of an element differed by 0.01 e in the median, and by about 0.3 e at most, in perchlorates, where our DFT code's match a calculation with all the electrons."}, "notes": ["Sites are numbered by element in the order of the structure's list, and are given only where an element's atoms differ by 0.05 e or more.", "A Bader charge is not an oxidation state: in a salt it's usually smaller, and in an alloy it also counts how the atoms share the space.", "Our own script averages the atoms' charges, and gives any maximum of the density on a bond between two like atoms of a non-metal or metalloid to those atoms.", "Electrons between the atoms, as in an electride, count as an atom's unless the density has a maximum there."], "values": {"mean_charges_e": {"Ti": 1.73, "C": -1.88, "N": -1.86, "S": -1.29}, "charges_of_unlike_sites_e": {"Ti1": 1.68, "Ti2": 1.63, "Ti3": 1.76, "Ti4": 1.83, "N1": -1.81, "N2": -1.88}, "mean_basin_volumes_Å3": {"Ti": 8.2, "C": 12.8, "N": 11.8, "S": 18.2}}, "structure": {"cell": {"a": 3.108, "c": 21.03}, "sites": [["Ti", "2c", 0, 0, 0.1702], ["Ti", "2c", 0, 0, 0.3342], ["Ti", "2d", "1/3", "2/3", 0.0569], ["Ti", "2d", "1/3", "2/3", 0.441], ["C", "1a", 0, 0, 0], ["C", "2d", "1/3", "2/3", 0.8806], ["N", "1b", 0, 0, 0.5], ["N", "2d", "1/3", "2/3", 0.6131], ["S", "2d", "1/3", "2/3", 0.2533]], "relaxed_in": "r²SCAN", "starting_structure": "a calculated one from the Open Quantum Materials Database"}, "ground_state": {"method": "r²SCAN", "program": "our DFT code", "energy_above_hull_meV_per_atom": 73, "magnetic_order": "none"}, "run_times": {"this_property": ["Our DFT code, r²SCAN single point with Bader charges (16 atoms, 729 k-points): 10 s on 16 vCPUs (AMD EPYC)."]}}